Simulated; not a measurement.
{"formula": "NbN", "space_group": "Fm-3m", "property": "relaxed structure and ground state", "method": {"name": "optB88-vdW", "program": "VASP 6.6.1", "in_general": "The crystal is relaxed with density functional theory in VASP, a plane-wave PAW code, using optB88-vdW, a nonlocal van der Waals functional, with spin. DFT starts from a learned potential's guess (PET-MAD or PET-OMat) where that lies near the starting structure, and from the starting structure too where the guess goes far. A few collinear magnetic orders are tried wherever a moment survives, and the relaxation keeps the starting symmetry unless such an order lowers it. All this is at 0 K, for perfectly ordered crystals, without zero-point energy, spin–orbit coupling or a Hubbard U. VASP gives the energies, forces and stresses, and our own optimiser moves the atoms and the cell, with the stress corrected for the finite cutoff."}, "values": {"volume_Å3_per_atom": 10.84, "density_g_per_cm3": 8.19, "formation_energy_eV_per_atom": -1.155, "band_gap_eV": 0.0, "magnetic_order": "none"}, "structure": {"cell": {"a": 4.426}, "sites": [["Nb", "4a", 0, 0, 0], ["N", "4b", 0.5, 0.5, 0.5]], "relaxed_in": "optB88-vdW", "starting_structure": "a measured one from the Crystallography Open Database", "before_relaxation": {"space_group": "Fm-3m", "cell": {"a": 4.382}, "sites": [["Nb", "4a", 0, 0, 0], ["N", "4b", 0.5, 0.5, 0.5]]}}, "measured": ["Measured at an unlisted temperature: a = 4.382 Å (Yen et al., Journal of Applied Physics 38, 2268, 1967; COD 1539407). The relaxed volume is 3.0% larger."], "notes_on_the_results": {"notes": ["Relaxed NbN: space group Fm-3m, 2 atoms in the primitive cell, 10.84 Å³ per atom, 8.19 g/cm³", "Neighbours: Nb has 6 N at 2.21 Å and 12 Nb at 3.13 Å [NbN₆ octahedron]. N has 6 Nb at 2.21 Å.", "Formation energy: −1.155 eV per atom, from bcc Nb (space group Im-3m) and N₂ molecules.", "Magnetism: no moments. No lower state came from starting with parallel spins.", "Band gap (optB88-vdW): none, so it is a metal. The density of states at the Fermi level, averaged over about 0.1 eV, is 0.47 per eV per atom."]}, "run_times": {"this_calculation": ["VASP, optB88-vdW single point, 3 runs (2 atoms, light settings): from 12 s (12×12×12 k-mesh) to 18 s (12×12×12 k-mesh, spin-polarised) on 16 vCPUs (AMD EPYC), summing to 46 s.", "The learned potential PET-OMat, finite-difference Hessian to precondition DFT's relaxation, 2 runs (2 atoms): 9 to 12 s each on 4 vCPUs (AMD EPYC).", "VASP, optB88-vdW relaxation, 2 runs (2 atoms, 3 steps): 40 s (13×13×13 k-mesh) and 47 s (17×17×17 k-mesh) on 16 vCPUs (Intel Xeon).", "VASP, optB88-vdW single point with band energies (2 atoms, 2,000 k-points, bands at 177 k-points): 32 s on 16 vCPUs (AMD EPYC).", "Together these used 45 vCPU-minutes."]}}